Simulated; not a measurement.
{"formula": "AgAuI2Cl2", "space_group": "C2/c", "property": "electric field gradients and quadrupole couplings", "method": {"name": "r²SCAN+rVV10", "program": "dft", "known_error": "These runs use's own PAW data, which differ from the ground state's."}, "notes": ["The gradients are for atoms at rest. Vzz is the tensor's principal value of largest size. A coupling is the size of eQVzz/h, for the isotope's tabulated quadrupole moment Q (Stone, IAEA, INDC(NDS)-0833, 2021).", "Spin–orbit coupling is left out, which can move the gradients at and beside Au and I. In our tests it moved some heavy elements' by next to nothing, and Bi's in Bi₂Se₃ by over half.", "The remaining notes are on the crystal's structure and ground state.", "r²SCAN+rVV10 puts Cu's and Ag's filled d levels too high, so such a compound's gap is typically 1 to 2 eV too narrow, and can close."], "structure": {"cell": {"a": 13.252, "b": 4.388, "c": 13.389, "beta": 114.53}, "sites": [["Ag", "4e", 0, 0.4456, 0.25], ["Au", "4a", 0, 0, 0], ["I", "8f", 0.1433, 0.3597, 0.6551], ["Cl", "8f", 0.1124, 0.0243, 0.4057]], "relaxed_in": "r²SCAN+rVV10", "starting_structure": "a calculated one, made by putting other elements into a structure from the Materials Project or the Crystallography Open Database and relaxing it with the learned potential PET-OMat"}, "values": {"sites": {"Ag": {"Vzz_1e21_V_per_m2": -4.5, "asymmetry": 0.5}, "Au": {"Vzz_1e21_V_per_m2": -6.77, "asymmetry": 0.16, "Vzz_axis": "towards a neighbouring Cl", "isotope": "197Au", "quadrupole_coupling_size_MHz": 89.5, "highest_NQR_line_MHz": 45.0}, "I": {"Vzz_1e21_V_per_m2": 71.4, "asymmetry": 0.32, "isotope": "127I", "quadrupole_coupling_size_MHz": 1189, "highest_NQR_line_MHz": 350}, "Cl": {"Vzz_1e21_V_per_m2": 25.0, "asymmetry": 0.35, "isotope": "35Cl", "quadrupole_coupling_size_MHz": 49.4, "highest_NQR_line_MHz": 25.2}}}, "ground_state": {"method": "r²SCAN+rVV10", "program": "dft", "energy_above_hull_meV_per_atom": 5, "magnetic_order": "none"}, "notes_on_the_results": {"notes": ["By Löwdin's projections in the DFT code, Au's d orbitals hold 9.41 electrons, and dxy + dx²−y² − (dxz + dyz)/2 − dz² is +0.31, with z along the axis of Vzz. These counts move charge from anions to cations, so they compare only between sites with like neighbours, and to about 0.03 electron. A positive imbalance makes Vzz more positive, but uneven p orbitals, which aren't counted, often outweigh it.", "The gradient at Au is less sure than the known error says. Those of linear gold(I) were 11 to 38% too small, and those of square-planar gold(III) up to 1.9 mm/s off, most of all where the measured one is near zero."]}, "run_times": {"this_property": ["r²SCAN+rVV10 single point with electric field gradients (12 atoms, 135 k-points): 60 s on 4 vCPUs (Intel Xeon).", "r²SCAN+rVV10 single point (12 atoms, 135 k-points): 33 s on 16 vCPUs (Intel Xeon).", "Together these used 13 vCPU-minutes."]}}